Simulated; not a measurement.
{"formula": "Tl2NiPu3O12", "space_group": "P-1", "property": "Bader charges", "method": {"name": "r²SCAN+U (U = 2.4 eV on Ni and 1 eV on Pu), with Bader's analysis of the density", "program": "our DFT code", "known_error": "In our tests on over 100 crystals, our DFT code's and VASP's mean charges of an element differed by 0.01 e in the median, and by about 0.3 e at most, in perchlorates, where our DFT code's match a calculation with all the electrons."}, "notes": ["Sites are numbered by element in the order of the structure's list, and are given only where an element's atoms differ by 0.05 e or more.", "A Bader charge is not an oxidation state: in a salt it's usually smaller, and in an alloy it also counts how the atoms share the space.", "Our own script averages the atoms' charges, and gives any maximum of the density on a bond between two like atoms of a non-metal or metalloid to those atoms.", "The values leave out spin–orbit coupling.", "The remaining notes are on the crystal's structure and ground state.", "In our tests on oxides, the gap in r²SCAN with a U missed measured ones by 0.5 eV on average, and was about as often too wide as too narrow.", "With spin–orbit coupling a gap in r²SCAN+U is usually too narrow, so it needn't be nearer the real one than the gap without.", "r²SCAN+U can choose the wrong magnetic order, or give one to a crystal that really has none.", "With a U, an order of the d orbitals can distort a crystal far more than it really does."], "caution": "The crystal's structure or ground state is in some doubt; see the notes after the results.", "structure": {"cell": {"a": 7.262, "b": 7.299, "c": 7.357, "alpha": 65.48, "beta": 64.8, "gamma": 65.01}, "sites": [["Tl", "2i", 0.3463, 0.3071, 0.4942], ["Ni", "1a", 0, 0, 0], ["Pu", "1b", 0, 0, 0.5], ["Pu", "1c", 0, 0.5, 0], ["Pu", "1d", 0.5, 0, 0], ["O", "2i", 0.0483, 0.7016, 0.6608], ["O", "2i", 0.0537, 0.6868, 0.0663], ["O", "2i", 0.063, 0.0541, 0.6928], ["O", "2i", 0.2985, 0.3496, 0.9194], ["O", "2i", 0.3152, 0.9407, 0.9384], ["O", "2i", 0.3382, 0.9329, 0.3237]], "relaxed_in": "r²SCAN+U (U = 2.4 eV on Ni and 1 eV on Pu)", "starting_structure": "a calculated one from the Alexandria database"}, "values": {"mean_charges_e": {"Tl": 0.86, "Ni": 1.45, "Pu": 2.77, "O": -0.96}, "charges_of_unlike_sites_e": {"Pu1": 2.79, "Pu2": 2.79, "Pu3": 2.72, "O1": -0.98, "O2": -0.89, "O3": -0.93, "O4": -0.96, "O5": -0.91, "O6": -1.06}, "mean_basin_volumes_Å3": {"Tl": 34.7, "Ni": 8.4, "Pu": 13.6, "O": 15.2}}, "ground_state": {"method": "r²SCAN+U", "program": "our DFT code", "energy_above_hull_meV_per_atom": 212, "magnetic_order": "ferromagnetic"}, "notes_on_the_results": {"notes": ["The remaining notes are on the crystal's structure and ground state.", "The crystal's relaxation began in space group R-3m with 18 atoms in the primitive cell, and didn't keep that symmetry.", "The ground state's moments on plutonium are the spins alone, without the orbital moments that spin–orbit coupling brings. The real moments on plutonium, and their order, may be quite different, or they may vanish."]}, "run_times": {"this_property": ["Our DFT code, r²SCAN+U single point with Bader charges (18 atoms, 144 k-points, spin-polarised): 44 s on 16 vCPUs (AMD EPYC)."]}}